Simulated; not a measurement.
{"formula": "CeSbTe", "space_group": "P4/nmm", "property": "plasma frequency and Fermi velocity", "method": {"name": "r²SCAN+rVV10", "program": "The DFT code and BoltzTraP2 26.3.1", "known_error": "In our tests on 28 metals, its plasma frequencies missed the measured ones by 13% in the median and were mostly too high, most of all in the magnets Fe and FeSn, at 1.7 and 2.6 times the measured."}, "notes": ["The sums over the Fermi surface are at 300 K, without spin–orbit coupling, averaged over magnetic domains. The plasma frequency is Drude's, unscreened. All electrons are taken to have one mean free path λ, which isn't calculated. Correlations that make electrons heavier are left out.", "These are the figures of the magnetic order that is given, and can change much with that order.", "Where Ce's 4f states lie at the Fermi level, their correlation can make the real velocity and plasma frequency far lower.", "The remaining notes are on the crystal's structure and ground state.", "r²SCAN leaves the 4f electron of trivalent Ce at the Fermi level, which can make an insulator a metal. A partly filled 4f shell has several states in r²SCAN, and a calculation can end in one that is up to 0.1 eV per atom above the lowest.", "r²SCAN+rVV10 can give a metal moments that are too large, or that the real one lacks, and can choose the wrong order."], "caution": "Some of these results are doubtful; see the notes after them.", "values": {"plasma_frequency_eV": 2.56, "rms_fermi_velocity_1e5_m_per_s": 3.14, "resistivity_times_mean_free_path_1e-16_ohm_m2": 36.2, "lowest_plasma_frequency_eV": 0.51, "highest_plasma_frequency_eV": 3.11, "resistivity_times_mean_free_path_along_best_axis_1e-16_ohm_m2": 25.4, "resistivity_times_mean_free_path_along_worst_axis_1e-16_ohm_m2": 250}, "structure": {"origin_choice": 2, "cell": {"a": 4.364, "c": 9.408}, "sites": [["Ce", "2c", 0.25, 0.25, 0.2759], ["Sb", "2a", 0.75, 0.25, 0], ["Te", "2c", 0.25, 0.25, 0.6285]], "relaxed_in": "r²SCAN+rVV10", "starting_structure": "a calculated one from the Materials Project"}, "ground_state": {"method": "r²SCAN+rVV10", "program": "dft", "energy_above_hull_meV_per_atom": 0, "magnetic_order": "antiferromagnetic", "kind_of_order_is_decided_in_this_method": false}, "notes_on_the_results": {"notes": ["The plasma frequency is 3.11 eV in the ab plane and 0.51 along c, with a root mean square of 2.56. On their own k-mesh, these sums have 0.76 states per eV and atom at the Fermi level.", "The resistivity times λ is 25.4 × 10⁻¹⁶ Ω m² in the ab plane and 250 along c, with a harmonic mean of 36.2.", "A check of the slopes at some points suggests that the interpolation makes the plasma frequency about 5% too low.", "The remaining notes are on the crystal's structure and ground state.", "The magnetic order is undecided, since the states that were compared may fill their orbitals differently."]}, "run_times": {"this_property": ["r²SCAN+rVV10 single point with band energies, 38 runs (12 atoms, 240 k-points, spin-polarised): from 49 s (bands at 50 k-points) to 3.8 min (bands at 753 k-points) on 16 vCPUs (AMD EPYC), summing to 98 min.", "BoltzTraP2, band interpolation and Boltzmann transport, 5 runs (12 atoms, 14 bands): from 3 s (50 irreducible k-points) to 30 s (1,815 irreducible k-points) on 4 vCPUs (AMD EPYC), summing to 59 s.", "BoltzTraP2, band interpolation and Boltzmann transport, 2 runs (12 atoms, 14 bands): 99 s (5,040 irreducible k-points) and 23 min (13,552 irreducible k-points) on 32 vCPUs (Intel Xeon).", "Together these used 39 vCPU-hours."]}}